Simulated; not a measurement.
{"formula": "Al5As3Se3", "space_group": "Pmm2", "property": "large polarons", "method": {"name": "r²SCAN, by Fröhlich's model and Feynman's solution of it, from the band masses, the Born charges and the vibrations at Γ", "program": "dft", "known_error": "In our tests on six simple semiconductors and halides, the electrons' coupling lay within 20% of the value that follows from measurements in five (listed by Devreese, arXiv:cond-mat/0004497) and was half of it in CuCl (whose measured phonon we took from memory), and holes, edges of d or f bands and compounds of Pb, Bi or Po weren't tested."}, "notes": ["Spin–orbit coupling is left out. Where an edge is made of the levels of As or Se, other than s levels, it can change that carrier's mass severalfold, and the other values change with the mass.", "Masses are in electron masses, at the polar phonons' energy from each band edge, and α is the Fröhlich coupling. The model leaves out short-range forces, which can trap a carrier whatever its α.", "Here k is in the reciprocal vectors of the cell that is given.", "The remaining notes are on the crystal's structure and ground state.", "The gap in r²SCAN is typically 20 to 30% too narrow, by our tests."], "caution": "Some of these results are doubtful; see the notes after them.", "values": {"electron_frohlich_coupling": null, "electron_polaron_binding_meV": null, "electron_polaron_mass_m_e": null, "hole_frohlich_coupling": 0.99, "hole_polaron_binding_meV": 42, "hole_polaron_mass_m_e": 1.5, "mean_longitudinal_polar_phonon_meV": 40}, "structure": {"cell": {"a": 3.951, "b": 11.841, "c": 5.663}, "sites": [["Al", "1a", 0, 0, 0], ["Al", "2g", 0, 0.3418, 0.01], ["Al", "2h", 0.5, 0.1692, 0.5038], ["As", "1c", 0.5, 0, 0.255], ["As", "2g", 0, 0.1722, 0.7573], ["Se", "1b", 0, 0.5, 0.768], ["Se", "2h", 0.5, 0.3404, 0.2706]], "relaxed_in": "r²SCAN", "starting_structure": "a calculated one, made by putting other elements into a structure from the Materials Project or the Crystallography Open Database and relaxing it with the learned potential PET-OMat"}, "ground_state": {"method": "r²SCAN", "program": "dft", "energy_above_hull_meV_per_atom": 6, "magnetic_order": "none"}, "notes_on_the_results": {"notes": ["ε∞ is 6.66 and ε₀ is 9.09, and 1/ε∞ − 1/ε₀, as a mean over directions, is 0.0400. The longitudinal polar modes that screen most lie between 19 and 53 meV.", "Electrons, at Γ: the conductivity mass is 0.34, and α uses ⟨√m⟩² = 0.37. Summed over the polar modes, α is 0.46, and with a mean phonon of 41 meV the length √(ħ/2mω) is 15.8 Å. The polaron is bound by 18.7 meV, and its mass is 0.38. With the band's anisotropy, the coupling is taken to add to the polaron's mass as α = 0.53 would in a round band. By direction and band, the masses run from about 0.20 to 0.71 or more, so one mass stands for them only roughly. None of these numbers for the electrons counts as a value, since in r²SCAN another valley at the zone-boundary point k = (0.5, 0.5, 0), or a flat stretch of the band, lies within 0.05 eV of their edge, and the model leaves that out.", "Holes, at Γ: the conductivity mass is 1.1, and α uses ⟨√m⟩² = 1.9. Summed over the polar modes, α is 0.99, and with a mean phonon of 42 meV the length √(ħ/2mω) is 6.9 Å. The polaron is bound by 42.2 meV, and its mass is 1.5. With the band's anisotropy, the coupling is taken to add to the polaron's mass as α = 1.82 would in a round band. By direction and band, the masses run from about 0.37 to 18 or more, so one mass stands for them only roughly."]}, "run_times": {"this_property": ["r²SCAN DFPT Γ-point phonons, permittivity and Born charges with their ground state (11 atoms, 60 k-points, further k-points of its own for the field's response): 66 s on 16 vCPUs (AMD EPYC).", "r²SCAN single point with band energies, 6 runs (11 atoms, 32 k-points): from 16 s (bands at 16 k-points) to 35 s (bands at 56 k-points) on 4 vCPUs (AMD EPYC), summing to 2.0 min.", "Together these used 26 vCPU-minutes."]}}